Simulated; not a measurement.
{"formula": "LaCoC2", "space_group": "Amm2", "property": "Bader charges", "method": {"name": "r²SCAN, with Bader's analysis of the density", "program": "our DFT code", "known_error": "In our tests on over 100 crystals, our DFT code's and VASP's mean charges of an element differed by 0.01 e in the median, and by about 0.3 e at most, in perchlorates, where our DFT code's match a calculation with all the electrons."}, "notes": ["A Bader charge is not an oxidation state: in a salt it's usually smaller, and in an alloy it also counts how the atoms share the space.", "Our own script averages the atoms' charges, and gives any maximum of the density on a bond between two like atoms of a non-metal or metalloid to those atoms.", "Electrons between the atoms, as in an electride, count as an atom's unless the density has a maximum there.", "The remaining notes are on the crystal's structure and ground state.", "r²SCAN puts the magnetic metals Cr, Fe and Co too low in energy beside many of their compounds, so one that has been made can seem unstable, most of all where that element is among its competing phases."], "structure": {"cell": {"a": 3.937, "b": 4.528, "c": 6.108}, "sites": [["La", "2a", 0, 0, 0], ["Co", "2b", 0.5, 0, 0.3872], ["C", "4e", 0.5, 0.1513, 0.6919]], "relaxed_in": "r²SCAN", "starting_structure": "a calculated one from the Alexandria database"}, "values": {"mean_charges_e": {"La": 1.68, "Co": 0.15, "C": -0.92}, "mean_basin_volumes_Å3": {"La": 19.4, "Co": 13.0, "C": 11.0}}, "ground_state": {"method": "r²SCAN", "program": "our DFT code", "energy_above_hull_meV_per_atom": 21, "magnetic_order": "none"}, "notes_on_the_results": {"notes": ["The remaining notes are on the crystal's structure and ground state.", "The crystal lies 21 meV per atom above another structure of this formula, one from the Materials Project in space group Cc."]}, "run_times": {"this_property": ["Our DFT code, r²SCAN single point with Bader charges (4 atoms, 4,032 k-points): 54 s on 4 vCPUs (Intel Xeon)."]}}